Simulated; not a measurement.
{"formula": "Ca6IrAu", "space_group": "P-31c", "property": "electric field gradients and quadrupole couplings", "method": {"name": "r²SCAN", "program": "dft", "known_error": "These runs use's own PAW data, which differ from the ground state's."}, "notes": ["The gradients are for atoms at rest. Vzz is the tensor's principal value of largest size. A coupling is the size of eQVzz/h, for the isotope's tabulated quadrupole moment Q (Stone, IAEA, INDC(NDS)-0833, 2021).", "Spin–orbit coupling is left out, which can move the gradients at and beside Ir and Au. In our tests it moved some heavy elements' by next to nothing, and Bi's in Bi₂Se₃ by over half."], "caution": "Some of these results are doubtful; see the notes after them.", "structure": {"cell": {"a": 6.953, "c": 13.498}, "sites": [["Ca", "12i", 0.0004, 0.3228, 0.62], ["Ir", "2b", 0, 0, 0], ["Au", "2c", "1/3", "2/3", 0.25]], "relaxed_in": "r²SCAN", "starting_structure": "a calculated one from the Alexandria database"}, "values": {"sites": {"Ca": {"Vzz_1e21_V_per_m2": -3.43, "asymmetry": 0.25, "isotope": "43Ca", "quadrupole_coupling_size_MHz": 3.39, "highest_NQR_line_MHz": 0.722}, "Ir": {"Vzz_1e21_V_per_m2": 3.03, "asymmetry": 0.0, "isotope": "191Ir", "quadrupole_coupling_size_MHz": 59.8, "highest_NQR_line_MHz": 29.9}, "Au": {"Vzz_1e21_V_per_m2": 3.38, "asymmetry": 0.0, "Vzz_axis": "along c", "isotope": "197Au", "quadrupole_coupling_size_MHz": 44.6, "highest_NQR_line_MHz": 22.3}}}, "ground_state": {"method": "r²SCAN", "program": "dft", "energy_above_hull_meV_per_atom": 47, "magnetic_order": null}, "notes_on_the_results": {"notes": ["By Löwdin's projections in the DFT code, Au's d orbitals hold 9.69 electrons, and dxy + dx²−y² − (dxz + dyz)/2 − dz² is +0.01, with z along the axis of Vzz. These counts move charge from anions to cations, so they compare only between sites with like neighbours, and to about 0.03 electron. A positive imbalance makes Vzz more positive, but uneven p orbitals, which aren't counted, often outweigh it.", "The gradient at Au is less sure than the known error says. Those of linear gold(I) were 11 to 38% too small, and those of square-planar gold(III) up to 1.9 mm/s off, most of all where the measured one is near zero.", "The gradient at Ir is less sure than the known error says.", "At Ca and Ir, a coarser mesh of k-points may change the gradient by up to a quarter, or by 0.04 × 10²¹ V/m² where it is small."]}, "run_times": {"this_property": ["r²SCAN single point with electric field gradients (16 atoms, 405 k-points): 3.4 min on 4 vCPUs (Intel Xeon).", "r²SCAN single point with electric field gradients on a coarser k-mesh as a check (16 atoms, 196 k-points): 58 s on 4 vCPUs (Intel Xeon).", "r²SCAN single point (16 atoms, 196 k-points): 12 s on 16 vCPUs (AMD EPYC).", "Together these used 21 vCPU-minutes."]}}